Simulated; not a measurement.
{"formula": "Nb4GeC3", "space_group": "P6_3/mmc", "property": "relaxed structure and formation energy", "method": {"name": "r²SCAN", "program": "dft", "known_error": "On alloys and other crystals with few anions or none in our tests, it missed measured formation enthalpies by 0.05 eV per atom and volumes by 1.5% on average. Its competing phases and elements may have used any of our builds. Put on one zero, their energies agreed within 0.13 meV per atom in nine of ten, but about one magnetic run in fifty ended in another state."}, "notes": ["A learned potential took the relaxation's first steps, and DFT finished it. No distortion of lower symmetry was looked for, except any that an order of spins or orbitals brings, so the crystal may be unstable against one.", "The hull is built from a list of measured and predicted phases of these elements, in the same method. Most of those were relaxed by a learned potential and then loosely by DFT, which in a few left the potential's cell as it was.", "In our tests the cohesive energies of 22 transition metals missed by 0.4 eV per atom on average, and a compound carries its elements' errors in proportion.", "The states at the Fermi level are averaged over about 0.1 eV.", "A label such as Nb1 counts that element's sites, in the structure's order.", "The formation energy is relative to bcc Nb, diamond Ge and graphite.", "Our list of phases has no other structure of this formula, so none was compared."], "values": {"formation_energy_eV_per_atom": -0.615, "energy_above_hull_meV_per_atom": 17, "cohesive_energy_eV_per_atom": 7.17, "band_gap_eV": 0.0, "states_at_fermi_level_per_eV_per_atom": 0.4, "unenhanced_sommerfeld_coefficient_mJ_per_K2_per_mol_of_atoms": 0.95, "density_g_per_cm3": 7.78, "volume_Å3_per_atom": 12.82, "magnetic_order": "none", "dimensions_of_bonding": 3, "is_polar": false, "nearest_neighbours_Å": {"Nb–C": 2.17, "Nb–Ge": 2.78}, "neighbours": {"Nb1": "3 C at 2.17 Å, 3 Ge at 2.78 Å and 9 Nb (3 at 3.05 and 6 at 3.18 Å)", "Nb2": "6 C (3 at 2.24 and 3 at 2.27 Å) and 12 Nb (3 at 3.05, 6 at 3.18 and 3 at 3.23 Å) [NbC₆ octahedron]", "Ge": "6 Nb at 2.78 Å", "C1": "6 Nb at 2.27 Å", "C2": "6 Nb (3 at 2.17 and 3 at 2.24 Å)"}, "shortest_distances_of_other_pairs_Å": {"Ge–Ge": 3.18}, "lowest_mixture_of_other_formulas": [{"formula": "Nb6C5", "space_group": "P3_112", "share_of_atoms": 0.688, "formation_energy_eV_per_atom": -0.702, "structure_is_by_analogy": true}, {"formula": "Nb2GeC", "space_group": "P6_3/mmc", "share_of_atoms": 0.25, "formation_energy_eV_per_atom": -0.597, "structure_is_from": "the Materials Project"}, {"formula": "Ge", "share_of_atoms": 0.062}], "energy_above_that_mixture_meV_per_atom": 17}, "structure": {"cell": {"a": 3.183, "c": 23.368}, "sites": [["Nb", "4e", 0, 0, 0.1609], ["Nb", "4f", "1/3", "2/3", 0.0569], ["Ge", "2c", "1/3", "2/3", 0.25], ["C", "2a", 0, 0, 0], ["C", "4f", "1/3", "2/3", 0.6114]], "relaxed_in": "r²SCAN", "before_relaxation": {"source": "a calculated one from the Open Quantum Materials Database", "space_group": "P6_3/mmc", "cell": {"a": 3.19, "c": 23.634}, "sites": [["Nb", "4e", 0, 0, 0.1603], ["Nb", "4f", "1/3", "2/3", 0.0565], ["Ge", "2c", "1/3", "2/3", 0.25], ["C", "2a", 0, 0, 0], ["C", "4f", "1/3", "2/3", 0.611]]}}, "notes_on_the_results": {"notes": ["Through its 3 C, Nb1 shares edges with 3 Nb, and corners with 9 Nb (Nb–C–Nb 94 to 177°). Through its 6 C, Nb2 shares edges with 12 Nb, and corners with 6 Nb (Nb–C–Nb 177 to 180°). That count leaves out Ge.", "No lower state came from starting with parallel or opposed spins."]}, "run_times": {"relaxation_and_ground_state": ["The learned potential PET-MAD, first guess at the structure, which DFT may not use (16 atoms): 13 s on 4 vCPUs (AMD EPYC).", "r²SCAN single point, 8 runs (16 atoms): from 11 s (49 k-points, spin-polarised) to 29 s (242 k-points, spin-polarised, light settings) on 4 vCPUs (AMD EPYC), summing to 2.5 min.", "r²SCAN single point, 4 runs: from 8 s (16 atoms, 768 k-points) to 38 s (32 atoms, 144 k-points, spin-polarised, light settings) on 16 vCPUs (AMD EPYC), summing to 81 s.", "r²SCAN relaxation (16 atoms, 288 k-points, 6 steps): 11 s on 16 vCPUs (AMD EPYC).", "r²SCAN single point with band energies (16 atoms, 288 k-points, bands at 116 k-points): 16 s on 16 vCPUs (AMD EPYC).", "Together these used 40 vCPU-minutes."]}}